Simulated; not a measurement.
{"formula": "Rb2NaAl2(PO4)3", "space_group": "P2_1/c", "property": "orbital make-up of the electronic states", "method": {"name": "r²SCAN, with Löwdin's projections of the states", "program": "our DFT code", "known_error": "In our tests on 61 crystals, our DFT code and VASP agreed within 0.05 eV on a centre and 1 point on a share nine times in ten, but another choice of orbitals often changes a share by 10 to 60% of itself, and typically moves a centre by 0.1 eV, or by 0.3 for an early metal's d and 0.7 for a metal's p."}, "notes": ["Our DFT code projects the states on free atoms' orbitals, made orthogonal by Löwdin's method, and our own script averages over energy, so counts and shares are approximate.", "A shell's centre is the mean energy of the middle 80% of its filled states, over all its element's atoms, and its marks are the means around their 10% and 90% points. Its count includes its share of the bonds, so a formally empty shell has one too.", "What a shell has below the lowest energy that is counted, as in the 2s bands of N, O and F, is left out, so its count can be short.", "Energies are from the valence-band top, and states are counted down to −12 eV, or −17 for Rb 4p. A shell may have gaps between its marks, so its centre is a mean and needn't be a level. Weight in a distant band can pull a mark far out, and the centre too.", "The shares of the highest filled and the lowest empty state are means over any states that are degenerate with them. Those within 0.3 eV can differ, since a flatter band nearby can outweigh that state.", "These states are calculated without spin–orbit coupling, which would split Rb 4p.", "The remaining notes are on the crystal's structure and ground state.", "The gap in r²SCAN is typically 20 to 30% too narrow, by our tests."], "caution": "Some of these results are doubtful; see the notes after them.", "structure": {"cell": {"a": 4.849, "b": 8.198, "c": 28.349, "beta": 90.62}, "sites": [["Rb", "4e", 0.2239, 0.1432, 0.4522], ["Rb", "4e", 0.2382, 0.0207, 0.8292], ["Na", "4e", 0.2802, 0.5524, 0.5462], ["Al", "4e", 0.232, 0.0302, 0.2928], ["Al", "4e", 0.3142, 0.1876, 0.6042], ["P", "4e", 0.1963, 0.6904, 0.4521], ["P", "4e", 0.2576, 0.6614, 0.1428], ["P", "4e", 0.2743, 0.2162, 0.7086], ["O", "4e", 0.0368, 0.128, 0.339], ["O", "4e", 0.0822, 0.0874, 0.7281], ["O", "4e", 0.1179, 0.2243, 0.0589], ["O", "4e", 0.1901, 0.2365, 0.1572], ["O", "4e", 0.2338, 0.508, 0.4587], ["O", "4e", 0.2546, 0.1249, 0.2363], ["O", "4e", 0.2683, 0.6763, 0.6179], ["O", "4e", 0.2805, 0.7098, 0.9947], ["O", "4e", 0.3127, 0.5244, 0.1048], ["O", "4e", 0.349, 0.7515, 0.9067], ["O", "4e", 0.4246, 0.659, 0.793], ["O", "4e", 0.4666, 0.6477, 0.1831]], "relaxed_in": "r²SCAN", "starting_structure": "a calculated one from the Materials Project"}, "values": {"filled_shells": {"Rb 4p": {"electrons_per_atom": 6.0, "centre_eV": -8.59, "lower_mark_eV": -8.8, "upper_mark_eV": -8.3}, "Al 3p": {"electrons_per_atom": 0.7, "centre_eV": -5.22, "lower_mark_eV": -8.3, "upper_mark_eV": -2.2}, "P 3p": {"electrons_per_atom": 1.1, "centre_eV": -5.2, "lower_mark_eV": -7.0, "upper_mark_eV": -2.5}, "O 2p": {"electrons_per_atom": 5.1, "centre_eV": -2.85, "lower_mark_eV": -6.8, "upper_mark_eV": -0.6}}, "shares_within_0.3_eV_of_the_valence_band_top_percent": {"O 2p": 98, "the rest": 2}, "shares_within_0.3_eV_of_the_conduction_band_bottom_percent": {"O 2p": 2, "Al 3p": 1, "the rest": 96}, "shares_of_the_highest_filled_state_percent": {"O 2p": 98, "the rest": 2}, "shares_of_the_lowest_empty_state_percent": {"O 2p": 1, "the rest": 99}}, "ground_state": {"method": "r²SCAN", "program": "our DFT code", "energy_above_hull_meV_per_atom": 0, "magnetic_order": "none"}, "notes_on_the_results": {"notes": ["The highest energy at which Rb 4p holds most of the states is −8.35 eV, with no empty range between that and the next filled states.", "The rest of the states lies in shells that aren't named, such as most elements' outer s, or in no orbital, as between the atoms. At the conduction-band bottom it is so large that the named shells are a poor description. Most metals' empty p shells aren't projected on, so their neighbours' counts and shares take in part of that weight."]}, "run_times": {"this_property": ["Our DFT code, r²SCAN single point with density of states (80 atoms, 45 k-points, 252-point k-mesh for the density of states): 7.8 min on 16 vCPUs (AMD EPYC)."]}}